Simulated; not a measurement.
{"formula": "MoRh6Pt2", "space_group": "C2/m", "property": "band gap", "method": {"name": "HSE06, without phonons or spin–orbit coupling", "program": "dft", "known_error": "In our tests HSE06 closed several narrow gaps, of up to 0.3 eV, and an optical one of 0.75 eV. A zero can also be false where the real crystal has a lower symmetry."}, "values": {"band_gap_eV": 0.0, "band_gap_with_spin_orbit_eV": null}, "structure": {"cell": {"a": 8.585, "b": 3.85, "c": 8.138, "beta": 108.11}, "sites": [["Mo", "2a", 0, 0, 0], ["Rh", "4i", 0.0008, 0, 0.3302], ["Rh", "4i", 0.335, 0, 0.1107], ["Rh", "4i", 0.3382, 0, 0.4485], ["Pt", "4i", 0.3353, 0, 0.7786]], "relaxed_in": "r²SCAN", "starting_structure": "a calculated one from the Alexandria database"}, "ground_state": {"method": "r²SCAN", "program": "dft", "energy_above_hull_meV_per_atom": 43, "band_gap_eV": 0.0, "band_gap_with_spin_orbit_eV": 0.0, "magnetic_order": "none"}, "notes_on_the_results": {"notes": ["HSE06 with spin–orbit coupling wasn't run, since so plain a metal would have no gap with it either.", "The remaining notes are on the crystal's structure and ground state.", "The crystal lies 43 meV per atom above another structure of this formula, one from our own calculations in space group Fmm2."]}, "run_times": {"this_property": ["HSE06 single point with band energies (9 atoms, 144 k-points, bands at 14 k-points): 35 s on 16 vCPUs (AMD EPYC)."]}}